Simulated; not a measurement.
{"title": "Co-reactant's ligand exchange, on α-cristobalite SiO₂(101) with 4.9 single silanols per nm²: first AlMe₃ monomer binds at O–H and loses Me as CH₄; and in this step glycol replaces the grafted group's Me with OCH₂CH₂OH, releasing CH₄", "sort": "co-reactant's ligand exchange", "process": "Steps of this sort occur in a co-reactant's half-cycle of atomic layer deposition. These molecules and this surface are one of many combinations that were calculated for comparison, and need not be a working process.", "equation": "O–AlMe₂* + glycol → O–AlMe(OCH₂CH₂OH)* + CH₄", "notation": "A star marks what is bound to the surface. The atoms before a grafted atom count the surface's hydrogens that its ligands have taken, and it may be bonded to more. Me is methyl.", "surface": "α-cristobalite SiO₂(101) with 4.9 single silanols per nm², carrying the product of O–H* + AlMe₃ → O–AlMe₂* + CH₄. Its Al atom is bonded to one O and one OH of the face's own", "molecules": ["AlMe₃, trimethylaluminium (TMA)", "glycol, ethylene glycol", "CH₄, methane"], "series": [{"series": "on α-cristobalite SiO₂(101) with 4.9 single silanols per nm²: first MMe₃ binds at O–H and loses Me as CH₄; and in this step glycol replaces the grafted group's Me with OCH₂CH₂OH, releasing CH₄", "what_changes": "the central atom M", "here": "Al"}, {"series": "on α-cristobalite SiO₂(101) with 4.9 single silanols per nm²: first AlL₃ binds at O–H and loses L as HL; and in this step glycol replaces the grafted group's L with OCH₂CH₂OH, releasing HL", "what_changes": "the ligand L", "here": "Me"}, {"series": "on α-cristobalite SiO₂(101) with 4.9 single silanols per nm²: first a precursor of Al binds at O–H and loses Me as CH₄; and in this step glycol replaces the grafted group's Me with OCH₂CH₂OH, releasing CH₄", "what_changes": "the rest of the precursor", "here": "AlMe₃ monomer"}, {"series": "on α-cristobalite SiO₂(101) with 4.9 single silanols per nm²: first AlMe₃ monomer binds at O–H and loses Me as CH₄; and in this step HY replaces the grafted group's Me with Y, releasing CH₄", "what_changes": "the molecule HY", "here": "glycol"}], "method": {"slab": "The slab was cut from the bulk crystal, with two sheets of tetrahedra. Its lowest layers are held at the bulk's places, and their cut bonds are capped with H. Its top was annealed with the learned potential PET-MAD-S 1.6, and r²SCAN+rVV10 then chose among several forms. The cell has r²SCAN+rVV10's own lattice constants. For this record DFT relaxed all but the 40 held atoms of the slab's 120 (AlSi₃₂C₂H₂₁O₆₄), in a periodic cell of 12.86 by 12.86 Å at 99° (1.63 nm²) that is 25 Å high. Any DFT that went into making the slab beforehand, as for its lattice constants, was done in our DFT code, another plane-wave PAW code.", "dft": "Plane-wave PAW DFT in VASP 6.6.1, with a cutoff of 500 eV, the Γ point alone, Gaussian smearing of 0.01 eV and a dipole correction. Each gas is one molecule in a box, at the same cutoff. The PAW datasets are VASP's Al, C_GW_new, H_GW, O_GW_new and Si, whose projectors are applied in real space on slabs. Structures were converged on r²SCAN+rVV10's own forces, to 0.03 eV/Å unless a doubt says otherwise, by our optimiser, in which a learned potential only chooses the next point. Each energy is then a single point from a fresh start, with its total moment held at a whole number. Where a closed shell on a slab had orbitals that polarise easily, or a narrow gap, a start with opposed moments was tried too, and a triplet if that won, if the gap was narrow or, in r²SCAN+rVV10, if one atom had filled and empty levels close together. A molecule with a small gap was tried at other total moments. Other methods began from r²SCAN+rVV10's moments, and on a slab kept an open shell's total. The lowest state is given, and that search can miss a lower one. The values in HSE06-D3(BJ), rev-vdW-DF2 and RPBE are such single points on r²SCAN+rVV10's structures, and not those methods' own minima or saddles. RPBE has no dispersion term, so can put a state that dispersion binds, as it does a large adsorbed molecule, far too high. Short launches in RPBE start each run, seed its spins, and print the charges of r²SCAN+rVV10's orbitals, which they then hold still. Their energies and forces, of which VASP can warn, aren't used.", "search": "Paths were searched with the potential PET-MAD (PET-MAD-S 1.6, learned from r²SCAN without spin), with D3(BJ) added. From 6 choices of reacting atoms it relaxed 224 poses with the bonds half made, tried to climb from 32 of them to saddles, and drove the bonds from 20 other starts, and found 36 paths, repeats included. The choices were of these sorts: at the grafted Al, with the molecule's hydrogen going straight to the Me; at the grafted Al, with the molecule's proton passed on by an OH bonded to one Si; at the grafted Al, with the molecule's proton passed on by an OH bonded to one Al and one Si. A second learned potential made 192 further searches for saddles and relaxed 200 poses of the adsorbed gas. The path that is given began as the second potential's proposal. 10 of the lowest paths were then tried in DFT. The record gives one that runs downhill from the gas if there is one, and otherwise the lowest, preferring those without side reactions. Each saddle has a negative curvature in DFT, and was followed down on both sides. A lower path, or another reaction altogether, may exist. Any barrier between the gas and the path's start wasn't searched for in DFT.", "clusters": "A value “on a cluster” is the slab's in HSE06-D3(BJ), plus the named method's less HSE06-D3(BJ)'s on C4H27AlO6Si4, which is cut from each structure around the reacting atoms, with H on its 13 cut bonds. A gas is its own cluster. Those runs are PySCF's, all-electron and scalar-relativistic (X2C), with density fitting and no counterpoise correction. The functionals are in x2c-TZVPPall with added diffuse functions, and the VV10 and rVV10 terms are evaluated on densities that were converged without them. Whatever the cluster leaves out, such as most of a molecule's binding by dispersion, stays the hybrid's. As a test of the cut, the change from r²SCAN+rVV10 to HSE06-D3(BJ) in the barrier differs by 0.03 eV between cluster and slab, or 4% of that value. In six other cases, ωB97M-V's values on a cluster lay a mean 0.07 eV (6%) from its values on the whole slab in our DFT code, mostly binding more, and 0.19 eV (25%) for one adsorption.", "zero_point_terms": "They are harmonic, from the vibrations of 20 atoms at and around the reacting bonds, with all the others held. Each is for r²SCAN+rVV10's own states, and needn't suit a method whose value is between others. None is given for a value whose free molecule isn't wholly among those atoms. DFT's are from central differences of 0.03 Å, which soften the turning of an X–H, so that a free H₂'s or HF's reads up to about 200i cm⁻¹. "}, "known_errors": ["This sort of step missed our check against measurements. Against 4 measured apparent activation energies, of silanes with silica's OH and of water with Al–CH₃, with zero-point terms added, r²SCAN+rVV10 was off by 0.27 eV on average (31% of their mean size), and too low in 2. On the same structures the error was 0.26 eV (30%) in HSE06-D3(BJ), 0.28 eV (33%) in rev-vdW-DF2, 0.48 eV (56%) in RPBE. Of 5 differences over 0.3 eV between those cases, r²SCAN+rVV10 had the right sign in 3, and was off by 0.45 eV (55%) on average. One reference was measured in supercritical CO₂, and one is our slope through two measured rates. No barrier of a metal precursor, or on a nitride, was checked. As a rough test of energies, one molecule's ligand exchanges in r²SCAN+rVV10 released this share of a whole cycle's measured heat, which includes the film's condensation: 72% for Al₂O₃. These checks, and any counts of repeated searches, are from calculations in our DFT code, another code. On our DFT code's structures for 81 cases, VASP's barriers and energies differed from that code's by a mean 0.016 eV in r²SCAN+rVV10 (1.4% of their mean size), by 0.009 eV or less in HSE06-D3(BJ) and RPBE (under 1%), and by 0.031 eV in rev-vdW-DF2 (3%). In the 38 quickest of 64 cases that were repeated whole, r²SCAN+rVV10's values differed by a median 0.013 eV (1%). But three of those searches ended with another path or site, and had values up to fourfold, or 1.5 eV, apart.", "In 97 random steps of this kind, searched with one potential, a second search with twice the tries found a path more than 0.1 eV lower, or one with no barrier, in 16, where barriers averaged 0.9 eV. Three slower ones hadn't ended, and neither search can find a mechanism that wasn't among its routes.", "In our DFT code, a finer k-mesh moved barriers and reaction energies by under 0.01 eV on average (under 1%), and by 0.17 eV at most.", "Energies are electronic ones, extrapolated to no smearing, with no zero-point, thermal or entropy terms and no spin–orbit coupling. They hold for this slab and coverage, and the slab's size wasn't varied for this case."], "reacting_bonds": {"site_and_mechanism": "at the grafted Al, with the molecule's proton passed on by an OH bonded to one Si", "bonds_to_form": ["Al112–O121", "H125–O106", "H109–C113"], "bonds_to_break": ["O121–H125", "O106–H109", "Al112–C113"]}, "outcome": "One saddle was found on the path.", "values": [{"quantity": "barrier", "definition": "The energy of the saddle less that of the adsorbed complex. The path itself starts 0.13 eV above the latter, and no barrier between those two was calculated.", "eV": {"r²SCAN+rVV10": 0.68, "HSE06-D3(BJ)": 0.8, "rev-vdW-DF2": 0.7, "RPBE": 0.96, "ωB97M-V on a cluster": 0.9}, "agreement": "The slab's 3 methods with dispersion span 0.12 eV, or 18% of r²SCAN+rVV10's value.", "zero_point_term_to_add_eV": {"r²SCAN+rVV10": -0.08}}, {"quantity": "saddle's energy from the gas", "definition": "The energy of the saddle less that of the reactants apart. It's negative where the saddle lies below the gas's level.", "eV": {"r²SCAN+rVV10": -0.62, "HSE06-D3(BJ)": -0.44, "rev-vdW-DF2": -0.54, "RPBE": 0.3, "ωB97M-V on a cluster": -0.31}, "agreement": "The slab's 3 methods with dispersion agree on the sign, and span 0.18 eV, or 29% of r²SCAN+rVV10's value. RPBE, without dispersion, has the opposite sign to r²SCAN+rVV10."}, {"quantity": "reverse barrier", "definition": "The energy of the saddle less that of the path's end.", "eV": {"r²SCAN+rVV10": 1.24, "HSE06-D3(BJ)": 1.27, "rev-vdW-DF2": 1.25, "RPBE": 1.3, "ωB97M-V on a cluster": 1.45}, "agreement": "The slab's 3 methods with dispersion span 0.03 eV, or 2% of r²SCAN+rVV10's value.", "zero_point_term_to_add_eV": {"r²SCAN+rVV10": -0.07}}, {"quantity": "adsorption energy", "definition": "The energy of the adsorbed complex less that of the reactants apart. It's negative where the gas binds. The value includes a change of the surface's own, in which O105–Al112 parted. Only places near the reacting sites were searched.", "eV": {"r²SCAN+rVV10": -1.3, "HSE06-D3(BJ)": -1.24, "rev-vdW-DF2": -1.24, "RPBE": -0.66, "ωB97M-V on a cluster": -1.2}, "agreement": "The slab's 3 methods with dispersion agree on the sign, and span 0.06 eV, or 5% of r²SCAN+rVV10's value. RPBE, without dispersion, has the same sign as r²SCAN+rVV10."}, {"quantity": "reaction energy", "definition": "The energy of the products apart less that of the reactants apart. It's negative where the step releases energy. The surface after was relaxed from this path's end, and may not be in its lowest form.", "eV": {"r²SCAN+rVV10": -1.73, "HSE06-D3(BJ)": -1.57, "rev-vdW-DF2": -1.66, "RPBE": -1.07, "ωB97M-V on a cluster": -1.62}, "agreement": "The slab's 3 methods with dispersion agree on the sign, and span 0.16 eV, or 9% of r²SCAN+rVV10's value. RPBE, without dispersion, has the same sign as r²SCAN+rVV10."}, {"quantity": "reaction energy to the lowest product found", "definition": "The same equation's energy, to the lowest product of a separate search over sites and conformers, which a learned potential proposed and DFT relaxed. No path to that product was calculated. This case's series take this value. Its route or site, before it relaxed: at the grafted Al, with the molecule's proton passed on by an OH bonded to one Al and one Si. In it O105 is bonded to H125, Si81 and Al112; Al112 is bonded to O98, O121, O105 and C113; O121 is bonded to C122 and Al112; H125 is bonded to O105.", "eV": {"r²SCAN+rVV10": -2.42, "HSE06-D3(BJ)": -2.26, "rev-vdW-DF2": -2.32, "RPBE": -1.85}, "agreement": "The slab's 3 methods with dispersion agree on the sign, and span 0.16 eV, or 7% of r²SCAN+rVV10's value. RPBE, without dispersion, has the same sign as r²SCAN+rVV10."}, {"quantity": "reaction energy before anything leaves", "definition": "The energy of the path's end less that of the reactants apart.", "eV": {"r²SCAN+rVV10": -1.86, "HSE06-D3(BJ)": -1.7, "rev-vdW-DF2": -1.78, "RPBE": -1.0, "ωB97M-V on a cluster": -1.75}, "agreement": "The slab's 3 methods with dispersion agree on the sign, and span 0.16 eV, or 9% of r²SCAN+rVV10's value. RPBE, without dispersion, has the same sign as r²SCAN+rVV10."}, {"quantity": "desorption energy of what leaves", "definition": "The energy of the products apart less that of the path's end. It includes the surface's relaxation afterwards, and no barrier to it was searched for.", "eV": {"r²SCAN+rVV10": 0.13, "HSE06-D3(BJ)": 0.14, "rev-vdW-DF2": 0.12, "RPBE": -0.07, "ωB97M-V on a cluster": 0.13}, "agreement": "The slab's 3 methods with dispersion agree on the sign, and span 0.02 eV, or 15% of r²SCAN+rVV10's value. RPBE, without dispersion, has the opposite sign to r²SCAN+rVV10.", "zero_point_term_to_add_eV": {"r²SCAN+rVV10": -0.01}}], "rate_constants": {"about": "log₁₀ of rates in s⁻¹ over one saddle at one site, by harmonic transition-state theory. Each takes its method's energies, and r²SCAN+rVV10's quantum vibrations of the atoms that the zero-point terms cover, with those under 50 cm⁻¹ raised to that. The spread is that of the methods with dispersion. It isn't the whole error, since tunnelling, other paths, anharmonic motion and the other atoms' entropy are left out. None is given where a barrier is too low for the theory, or from a molecule that the method binds by under 3kT. They haven't been checked against measurements, and aren't rates of growth or etching.", "tables": [{"of": "From the adsorbed complex over the saddle. The molecule can desorb instead, so this doesn't rank gases by how readily they react.", "rates": [{"celsius": 100, "log10_per_second": {"r²SCAN+rVV10": 3.7, "HSE06-D3(BJ)": 2.0, "rev-vdW-DF2": 3.4, "RPBE": -0.1, "ωB97M-V on a cluster": 0.8}, "spread_in_decades": 2.9}, {"celsius": 200, "log10_per_second": {"r²SCAN+rVV10": 5.4, "HSE06-D3(BJ)": 4.1, "rev-vdW-DF2": 5.1, "RPBE": 2.4, "ωB97M-V on a cluster": 3.1}, "spread_in_decades": 2.3}, {"celsius": 300, "log10_per_second": {"r²SCAN+rVV10": 6.5, "HSE06-D3(BJ)": 5.4, "rev-vdW-DF2": 6.3, "RPBE": 4.0, "ωB97M-V on a cluster": 4.6}, "spread_in_decades": 1.9}, {"celsius": 400, "log10_per_second": {"r²SCAN+rVV10": 7.3, "HSE06-D3(BJ)": 6.3, "rev-vdW-DF2": 7.1, "RPBE": 5.1, "ωB97M-V on a cluster": 5.6}, "spread_in_decades": 1.7}]}, {"of": "Backwards from the path's end over the saddle. The molecule can desorb instead, so this doesn't rank gases by how readily they react.", "rates": [{"celsius": 100, "log10_per_second": {"r²SCAN+rVV10": -5.5, "HSE06-D3(BJ)": -5.9, "rev-vdW-DF2": -5.6, "RPBE": null, "ωB97M-V on a cluster": -8.3}, "spread_in_decades": 2.8}]}]}, "notes": ["HSE06-D3(BJ)'s exact exchange is on VASP's coarser grid (PRECFOCK = Fast). "], "states": {"about": "All of these are r²SCAN+rVV10's, unless a key names another method. An atom's number is its place in the cell, and a bonded neighbour is any atom within about 1.3 times the sum of the covalent radii, which at a saddle can be a mere contact. Energies count from the surface before the step, with any arriving gas far away. An imaginary wavenumber is from DFT's curvature along a direction that the optimiser's model gave, so its size is roughly a lower limit. Stiff vibrations are the harmonic ones above 1300 cm⁻¹, of the atoms around the reacting bonds alone. A slab's gap and edges are those of the whole thin slab at its k-points, surface states and underside included, so they aren't the material's own. Where a molecule has no bound empty level, its LUMO is a state of its box. The dipole is the whole cell's, and is positive where its positive end is on top. Bader's charges are from VASP's smooth valence density, in basins that critic2 found, and in tests lay up to 0.23 e from those of our DFT code (about 6% of Si's, and 10% of H's). ", "in_order": [{"state": "the surface before the step", "is": "a minimum", "lengths_Å": {"H109–C113": 2.29, "O106–H109": 0.97, "Al112–C113": 1.96}, "bonded_neighbours_Å": {"O106": "H109 0.97, Si82 1.62", "H109": "O106 0.97", "Al112": "O98 1.75, O105 1.99, C113 1.96, C117 1.96", "C113": "H114 1.10, H115 1.10, H116 1.10, Al112 1.96"}, "bader_charges_e": {"O106": -1.46, "H109": 0.65, "Al112": 2.37, "C113": -0.65}, "gap_eV": {"r²SCAN+rVV10": 5.11, "HSE06-D3(BJ)": 5.93}, "band_edges_from_the_vacuum_eV": {"r²SCAN+rVV10": {"highest_filled": -6.67, "lowest_empty": -1.56}, "HSE06-D3(BJ)": {"highest_filled": -7.3, "lowest_empty": -1.37}}, "dipole_e_Å": -0.08}, {"state": "the arriving gas", "is": "a molecule of C₂H₆O₂", "lengths_Å": {"O121–H125": 0.96}, "stiff_vibrations_per_cm": [1347, 1413, 1479, 2979, 3080, 3751], "bonded_neighbours_Å": {"O121": "H125 0.96, C122 1.42", "H125": "O121 0.96"}, "bader_charges_e": {"O121": -1.19, "H125": 0.64}, "homo_lumo_gap_eV": {"r²SCAN+rVV10": 6.16, "HSE06-D3(BJ)": 6.82}}, {"state": "the adsorbed complex", "is": "a minimum off the path, the lowest that was found with the gas whole, which may lie at another site", "energy_eV": -1.3, "lengths_Å": {"O121–H125": 1.01, "O121–Al112": 1.95, "H125–O105": 1.54}, "bonded_neighbours_Å": {"O105": "H102 0.99, Si81 1.63", "Al112": "O98 1.75, O121 1.95, C117 1.95, C113 1.96", "O121": "H125 1.01, C122 1.46, Al112 1.95", "H125": "O121 1.01"}, "bader_charges_e": {"O105": -1.5, "Al112": 2.37, "O121": -1.31, "H125": 0.69, "sum over the atoms from the gas": -0.01}, "gap_eV": {"r²SCAN+rVV10": 4.9, "HSE06-D3(BJ)": 5.69}, "dipole_e_Å": 0.31, "other_bonds_since_the_reactants": "O105–Al112 parted"}, {"state": "the path's start", "is": "a minimum", "energy_eV": -1.17, "lengths_Å": {"Al112–O121": 1.93, "H125–O106": 2.97, "H109–C113": 2.13, "O121–H125": 0.99, "O106–H109": 0.97, "Al112–C113": 1.98}, "other_bonds_since_the_reactants": "O105–Al112 parted"}, {"state": "the saddle", "is": "a saddle", "energy_eV": -0.62, "lengths_Å": {"Al112–O121": 1.87, "H125–O106": 1.57, "H109–C113": 1.39, "O121–H125": 1.01, "O106–H109": 1.25, "Al112–C113": 2.07}, "angles_deg": {"H125–O121–Al112": 102, "C113–Al112–O121": 105, "O121–H125–O106": 148, "H109–O106–H125": 85, "O106–H109–C113": 170, "Al112–C113–H109": 76}, "imaginary_wavenumber_per_cm": 1036, "bonded_neighbours_Å": {"O106": "H109 1.25, Si82 1.62", "H109": "O106 1.25, C113 1.39", "Al112": "O98 1.71, O121 1.87, C117 1.94, C113 2.07", "C113": "H115 1.09, H116 1.10, H114 1.10, H109 1.39, Al112 2.07", "O121": "H125 1.01, C122 1.45, Al112 1.87", "H125": "O121 1.01"}, "bader_charges_e": {"O106": -1.48, "H109": 0.47, "Al112": 2.4, "C113": -0.71, "O121": -1.34, "H125": 0.69}, "gap_eV": {"r²SCAN+rVV10": 5.95, "HSE06-D3(BJ)": 6.68}, "dipole_e_Å": 0.69, "other_bonds_since_the_reactants": "O105–Al112 parted"}, {"state": "the path's end", "is": "a minimum", "energy_eV": -1.86, "lengths_Å": {"Al112–O121": 1.74, "H125–O106": 1.0, "H109–C113": 1.09, "O121–H125": 1.57, "O106–H109": 4.08, "Al112–C113": 3.58}, "bonded_neighbours_Å": {"O106": "H125 1.00, Si82 1.61", "H109": "C113 1.09", "Al112": "O98 1.73, O121 1.74, O70 2.15, C117 1.93", "C113": "H109 1.09, H116 1.09, H114 1.09, H115 1.09", "O121": "C122 1.42, Al112 1.74", "H125": "O106 1.00"}, "bader_charges_e": {"O106": -1.52, "H109": 0.04, "Al112": 2.4, "C113": 0.04, "O121": -1.37, "H125": 0.7}, "gap_eV": {"r²SCAN+rVV10": 5.69, "HSE06-D3(BJ)": 6.6}, "dipole_e_Å": 0.12, "other_bonds_since_the_reactants": "O70–Al112 formed, and O105–Al112 parted"}, {"state": "the surface after the step", "is": "a minimum", "lengths_Å": {"Al112–O121": 1.74, "H125–O106": 1.0, "O121–H125": 1.57}, "bonded_neighbours_Å": {"O106": "H125 1.00, Si82 1.61", "Al112": "O98 1.73, O121 1.74, O70 2.14, C117 1.94", "O121": "C122 1.42, Al112 1.74", "H125": "O106 1.00"}, "bader_charges_e": {"O106": -1.52, "Al112": 2.4, "O121": -1.37, "H125": 0.7}, "gap_eV": {"r²SCAN+rVV10": 5.69, "HSE06-D3(BJ)": 6.61}, "band_edges_from_the_vacuum_eV": {"r²SCAN+rVV10": {"highest_filled": -6.97, "lowest_empty": -1.28}, "HSE06-D3(BJ)": {"highest_filled": -7.66, "lowest_empty": -1.05}}, "dipole_e_Å": 0.14, "other_bonds_since_the_reactants": "O70–Al112 formed, and O105–Al112 parted"}, {"state": "the leaving gas", "is": "a molecule of CH₄", "lengths_Å": {"H109–C113": 1.09}, "bonded_neighbours_Å": {"H109": "C113 1.09", "C113": "H116 1.09, H114 1.09, H109 1.09, H115 1.09"}, "bader_charges_e": {"H109": 0.01, "C113": 0.01}, "homo_lumo_gap_eV": {"r²SCAN+rVV10": 9.67, "HSE06-D3(BJ)": 10.15}}]}, "structures": {"about": "Positions in Å of the reacting groups and the atoms that hold them, with the vacuum along +z. The slab is periodic in its plane, so two bonded atoms may be printed a cell apart. The minima and saddles are r²SCAN+rVV10's.", "the path's start": "O70 0.41 -0.38 12.21; Si82 3.48 2.80 12.77; O98 3.12 -1.42 13.87; O106 3.18 2.26 14.28; H109 3.76 1.62 14.72; Al112 2.98 -0.98 15.54; C113 4.45 0.19 16.15; H114 5.13 -0.44 16.74; H115 4.17 1.01 16.83; H116 5.12 0.61 15.38; C117 2.40 -2.38 16.77; O121 1.43 0.18 15.47; C122 0.79 0.86 16.58; C123 1.17 2.33 16.66; O124 0.92 3.05 15.45; H125 0.90 0.39 14.67; H126 1.11 0.35 17.49; H127 -0.29 0.73 16.46; H128 2.23 2.43 16.92; H129 0.57 2.79 17.45; H130 1.74 2.91 14.92", "the saddle": "O70 0.36 -0.30 12.33; Si82 3.43 2.76 12.78; O98 3.40 -1.41 13.87; O106 3.16 2.12 14.23; H109 3.95 1.36 14.84; Al112 3.35 -0.67 15.41; C113 4.88 0.71 15.64; H114 5.48 -0.20 15.59; H115 4.81 1.03 16.69; H116 5.55 1.42 15.14; C117 3.27 -1.73 17.04; O121 1.79 0.35 15.31; C122 0.90 0.84 16.34; C123 1.14 2.31 16.62; O124 0.99 3.12 15.44; H125 2.05 1.10 14.68; H126 1.09 0.25 17.24; H127 -0.12 0.67 15.99; H128 2.14 2.47 17.03; H129 0.40 2.66 17.35; H130 1.84 3.05 14.96", "the path's end": "O70 0.40 -0.56 12.66; Si82 3.60 2.70 12.86; O98 2.90 -1.48 13.73; O106 3.41 2.31 14.41; H109 4.63 -1.19 16.12; Al112 1.45 -0.95 14.49; C113 4.04 -1.79 16.81; H114 3.65 -2.66 16.29; H115 3.21 -1.19 17.19; H116 4.67 -2.11 17.64; C117 0.29 -2.12 15.52; O121 1.76 0.57 15.26; C122 1.02 1.07 16.36; C123 1.22 2.57 16.50; O124 0.94 3.24 15.25; H125 2.88 1.52 14.71; H126 1.35 0.59 17.30; H127 -0.05 0.84 16.24; H128 2.24 2.80 16.79; H129 0.53 2.97 17.25; H130 1.78 3.22 14.76"}, "run_times": ["search for the lowest product with the learned potential PET-MAD and D3(BJ), 2 runs (125 to 130 atoms): 819 to 918 s each on 16 vCPUs (AMD EPYC).", "first guesses at the step's saddles with the learned potential PET-MAD and D3(BJ), 2 runs (125 to 130 atoms): 530 to 683 s each on 16 vCPUs (AMD EPYC).", "relaxations with a learned potential, and not DFT, 3 runs (120 to 130 atoms): 28 to 61 s each on one shared H100.", "checks of the proposed structures with the learned potential PET-MAD and D3(BJ), 3 runs (125 to 130 atoms): 47 to 581 s each on 8 vCPUs (AMD EPYC).", "search for the step's paths with the learned potential PET-MAD and D3(BJ) (130 atoms): 8,533 s on 16 vCPUs (AMD EPYC).", "searches for saddles and their ends with a learned potential, and not DFT, 3 runs (130 atoms): 24 to 415 s each on one shared H100.", "single points of a molecule or a capped cluster in HSE06-D3(BJ), ωB97M-V, r²SCAN+rVV10, in a triple-zeta basis, in PySCF, 5 runs (32 to 42 atoms): 317 to 586 s each on 16 vCPUs (AMD EPYC, Intel Xeon).", "single points of a molecule or a capped cluster in HSE06-D3(BJ), ωB97M-V, r²SCAN+rVV10, in a triple-zeta basis, in PySCF, 2 runs (5 to 10 atoms): 11 to 41 s each on 8 vCPUs (AMD EPYC)."]}